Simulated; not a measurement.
{"formula": "Y5MgAg4", "space_group": "P4/mmm", "property": "electric field gradients and quadrupole couplings", "method": {"name": "r²SCAN", "program": "dft", "known_error": "In our tests on 74 crystals, 83 quadrupole couplings of various elements lay typically 10% from the measured ones, and within 25% four times in five, though small ones can be far off."}, "notes": ["The gradients are for atoms at rest. Vzz is the tensor's principal value of largest size. A coupling is the size of eQVzz/h, for the isotope's tabulated quadrupole moment Q (Stone, IAEA, INDC(NDS)-0833, 2021). A site's number counts its element's sites in the structure's order."], "caution": "Some of these results are doubtful; see the notes after them.", "values": {"sites": {"Y1": {"Vzz_1e21_V_per_m2": 0.14, "asymmetry": 0.0}, "Y2": {"Vzz_1e21_V_per_m2": -0.52, "asymmetry": 0.0}, "Y3": {"Vzz_1e21_V_per_m2": 0.35, "asymmetry": 0.0}, "Mg": {"Vzz_1e21_V_per_m2": 0.1, "asymmetry": 0.0, "Vzz_axis": "along c", "isotope": "25Mg", "quadrupole_coupling_size_MHz": 0.502, "highest_NQR_line_MHz": 0.151}, "Ag1": {"Vzz_1e21_V_per_m2": 0.16, "asymmetry": 0.0}, "Ag2": {"Vzz_1e21_V_per_m2": -1.62, "asymmetry": 0.0}}}, "structure": {"cell": {"a": 3.642, "c": 18.529}, "sites": [["Y", "1a", 0, 0, 0], ["Y", "2g", 0, 0, 0.1953], ["Y", "2g", 0, 0, 0.3892], ["Mg", "1d", 0.5, 0.5, 0.5], ["Ag", "2h", 0.5, 0.5, 0.0971], ["Ag", "2h", 0.5, 0.5, 0.2951]], "relaxed_in": "r²SCAN", "starting_structure": "a calculated one from the Alexandria database"}, "ground_state": {"method": "r²SCAN", "program": "dft", "energy_above_hull_meV_per_atom": 6, "magnetic_order": "none"}, "notes_on_the_results": {"notes": ["At Y1, Y2, Y3, Ag1 and Ag2, a coarser mesh of k-points may change the gradient by up to a quarter, or by 0.04 × 10²¹ V/m² where it is small."]}, "run_times": {"this_property": ["r²SCAN single point with electric field gradients, 2 runs (10 atoms): 11 s (784 k-points) and 12 s (1,536 k-points) on 16 vCPUs (AMD EPYC)."]}}